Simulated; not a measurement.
{"formula": "Ac2GeMoO8", "space_group": "I-4", "property": "spin–orbit splittings at the band edges", "method": {"name": "r²SCAN with spin–orbit coupling", "program": "dft", "known_error": "In our tests on 11 semiconductors with no atom heavier than tellurium, r²SCAN's split-off energies were typically 5% under the measured ones (in Carrier and Wei, arXiv:cond-mat/0403409), while its gaps are usually too narrow, and its spin splittings have had only one test against measurement (Sakano et al., arXiv:1205.3005)."}, "notes": ["The bands, and so the gap, were made self-consistent with spin–orbit coupling, with no atom moved.", "Coordinates of k are in the reciprocal axes of the conventional cell.", "The remaining notes are on the crystal's structure and ground state.", "The gap in r²SCAN is typically 20 to 30% too narrow, by our tests."], "values": {"r²SCAN_gap_without_the_coupling_eV": 2.83, "r²SCAN_gap_with_the_coupling_eV": 2.79, "valence_top_at": "Γ", "conduction_bottom_at": "near k = (0.5, 0.5, 0.15)", "valence_spin_splitting_meV": 0, "valence_spin_splitting_coefficient_α_eV_Å": "under 0.05", "conduction_spin_splitting_meV": 6, "conduction_spin_splitting_coefficient_α_eV_Å": 0.06}, "structure": {"cell": {"a": 5.393, "c": 12.134}, "sites": [["Ac", "2a", 0, 0, 0], ["Ac", "2c", 0, 0.5, 0.25], ["Ge", "2b", 0, 0, 0.5], ["Mo", "2d", 0, 0.5, 0.75], ["O", "8g", 0.1289, 0.2527, 0.8269], ["O", "8g", 0.1409, 0.7646, 0.4181]], "relaxed_in": "r²SCAN", "starting_structure": "a guess, made by putting other elements into another crystal's structure, and relaxing or resizing it with learned potentials"}, "ground_state": {"method": "r²SCAN", "program": "dft", "energy_above_hull_meV_per_atom": 0, "magnetic_order": "none"}, "notes_on_the_results": {"notes": ["Without the coupling, neither edge is a threefold level that lies clear of the other bands, so no split-off energy is given.", "Spins at the valence edge: the band's two branches lie within 1 meV of each other. Near Γ they have no splitting that is linear in k, or one with a coefficient under 0.05 eV Å.", "Spins at the conduction edge: the band's two branches lie 6.2 meV apart. The edge lies 0.076 Å⁻¹ from the zone-boundary point k = (0.5, 0.5, 0), where time reversal makes them meet, and 1.4 meV lower than the band there. Near that point they part by 2αk, with a linear coefficient α of 0.06 eV Å roughly along [2 1 0] and under 0.05 across it. The spins point towards the point or away from it, in a radial pattern, one way where k lies along [1 0 0] and the other way where it lies across that. Their component along any one axis makes up at most 60% of their squared length, with each direction of k weighted by its splitting squared. The points that are equivalent to it, or nearly, have other axes, and over them all the share is 34%. Rashba's pattern makes up 6% of the spins' squared length, with the same weights."]}, "run_times": {"this_property": ["r²SCAN+SOC single point with band energies (12 atoms, 75 k-points, with a search for the band edges over many further k-points): 3.1 min on 16 vCPUs (Intel Xeon)."]}}